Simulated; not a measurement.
{"series": "Knocking atoms off bare Ru(0001), then modified (added O: 12 in the cell, or 15.9 per nm²), along the normal", "what_changes": "the kicked atoms", "about": "These values are gathered from the members' own records, and the series may have further members that aren't given here. A pair of members is compared in the methods that have both. The methods disagree on it if two put it in opposite orders, each by more than any stated margin, and it's otherwise too close to tell if one is within that margin. Signs are counted likewise. A percentage is null where the mean size is within the margin. Agreement between methods doesn't show that they're right.", "quantities": [{"quantity": "the least kick that takes it off, in eV", "methods_and_checks": ["Molecular dynamics in r²SCAN in VASP, on few k-points, with each threshold found to within 3%. Where surfaces are compared, each has one site, chosen for its few bonds to the host, and beside a foreign atom if any is. It needn't be the easiest site. A group's atoms all get the same velocity, and the threshold for a recoil of just one of them could be quite different. A sample was searched again in other functionals. Three thresholds in r²SCAN were checked against electron-beam damage. A threshold's largest part is the energy to free an atom, which was checked by 24 elements' cohesive energies, without zero-point or spin–orbit terms. In r²SCAN those are a mean of 0.36 eV (6%) off, and the differences between elements 0.51 eV (25%), of which 94% have the right sign. The three thresholds meet the marks that were set beforehand, but those differences miss theirs, of 20%, so a comparison between elemental solids is rough."], "members": [{"member": "O from atom 33, with 3 bonds to Ru", "r²SCAN": 4.76}, {"member": "Ru from atom 30, with 12 bonds to O and Ru", "note": "It probably has to squeeze past another atom.", "r²SCAN": 9.13}]}, {"quantity": "the frozen removal energy, in eV", "methods_and_checks": ["In VASP, on few k-points. The energy to take the kicked atoms far away with every atom frozen, theirs and the slab's, as single points on the r²SCAN structure. The slab and the free atoms are each neutral, and each the lowest that a few starting spins led to. The other methods start from r²SCAN's electronic states, and only rVV10 has long-range dispersion. Nothing relaxes, so it's more than a desorption energy. It can't be measured."], "members": [{"member": "O from atom 33, with 3 bonds to Ru", "r²SCAN": 4.6, "r²SCAN+rVV10": 4.75, "PBEsol": 5.3, "RPBE": 4.1}, {"member": "Ru from atom 30, with 12 bonds to O and Ru", "r²SCAN": 8.89, "r²SCAN+rVV10": 9.33, "PBEsol": 10.43, "RPBE": 7.72}], "agreement": {"margin": 0.1, "all methods": {"on_each_member's_sign": {"agree": 2, "disagree": 0}, "on_each_pair's_order": {"agree": 1, "disagree": 0}}, "r²SCAN+rVV10 against r²SCAN": {"on_each_member's_sign": {"agree": 2, "disagree": 0}, "on_each_pair's_order": {"agree": 1, "disagree": 0}, "mean_difference": 0.295, "mean_absolute_difference_as_percent_of_the_mean_size": 4.4, "mean_absolute_difference_in_changes_between_members_as_percent_of_their_mean_size": 6.8}, "PBEsol against r²SCAN": {"on_each_member's_sign": {"agree": 2, "disagree": 0}, "on_each_pair's_order": {"agree": 1, "disagree": 0}, "mean_difference": 1.12, "mean_absolute_difference_as_percent_of_the_mean_size": 16.6, "mean_absolute_difference_in_changes_between_members_as_percent_of_their_mean_size": 19.6}, "RPBE against r²SCAN": {"on_each_member's_sign": {"agree": 2, "disagree": 0}, "on_each_pair's_order": {"agree": 1, "disagree": 0}, "mean_difference": -0.835, "mean_absolute_difference_as_percent_of_the_mean_size": 12.4, "mean_absolute_difference_in_changes_between_members_as_percent_of_their_mean_size": 15.6}}}]}